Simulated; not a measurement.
{"formula": "KLaTe2", "space_group": "R-3m", "property": "large polarons", "method": {"name": "r²SCAN+rVV10, by Fröhlich's model and Feynman's solution of it, from the band masses, the Born charges and the vibrations at Γ, with the response to a field in r²SCAN", "program": "dft", "known_error": "In our tests on six simple semiconductors and halides, the electrons' coupling lay within 20% of the value that follows from measurements in five (listed by Devreese, arXiv:cond-mat/0004497) and was half of it in CuCl (whose measured phonon we took from memory), and holes, edges of d or f bands and compounds of Pb, Bi or Po weren't tested."}, "notes": ["Spin–orbit coupling is left out. Where an edge is made of the levels of Te, other than s levels, it can change that carrier's mass severalfold, and the other values change with the mass.", "Masses are in electron masses, at the polar phonons' energy from each band edge, and α is the Fröhlich coupling. The model leaves out short-range forces, which can trap a carrier whatever its α.", "Here k is in the reciprocal vectors of the cell that is given.", "The remaining notes are on the crystal's structure and ground state.", "The gap in r²SCAN+rVV10 is typically 20 to 30% too narrow, by our tests.", "With spin–orbit coupling a gap in r²SCAN+rVV10 is usually too narrow, so it needn't be nearer the real one than the gap without."], "structure": {"cell": {"a": 4.686, "c": 24.219}, "sites": [["K", "3a", 0, 0, 0], ["La", "3b", 0, 0, 0.5], ["Te", "6c", 0, 0, 0.2402]], "relaxed_in": "r²SCAN+rVV10", "starting_structure": "a measured one from the Crystallography Open Database"}, "values": {"electron_frohlich_coupling": 1.83, "electron_polaron_binding_meV": 38, "electron_polaron_mass_m_e": 0.82, "hole_frohlich_coupling": 1.95, "hole_polaron_binding_meV": 40, "hole_polaron_mass_m_e": 1.1, "mean_longitudinal_polar_phonon_meV": 20}, "ground_state": {"method": "r²SCAN+rVV10", "program": "dft", "energy_above_hull_meV_per_atom": 0, "magnetic_order": "none"}, "notes_on_the_results": {"notes": ["ε∞ is 5.66 and ε₀ is 11.6, and 1/ε∞ − 1/ε₀, as a mean over directions, is 0.0893. The longitudinal polar modes that screen most lie at about 20 meV.", "Electrons, at the zone-boundary point k = (0, 0.5, 1): the conductivity mass is 0.55, and α uses ⟨√m⟩² = 0.62. Summed over the polar modes, α is 1.83, and with a mean phonon of 20 meV the length √(ħ/2mω) is 17.6 Å. The polaron is bound by 37.5 meV, and its mass is 0.82. With the band's anisotropy, the coupling is taken to add to the polaron's mass as α = 2.08 would in a round band. By direction and band, the masses run from about 0.36 to 1.9 or more, so one mass stands for them only roughly.", "Holes, at Γ: the conductivity mass is 0.70, and α uses ⟨√m⟩² = 0.70, over 2 bands. Summed over the polar modes, α is 1.95, and with a mean phonon of 20 meV the length √(ħ/2mω) is 16.4 Å. The polaron is bound by 40.2 meV, and its mass is 1.1. With the band's anisotropy, the coupling is taken to add to the polaron's mass as α = 2.18 would in a round band. The bands' mixing, which is left out, would make the polaron heavier. By direction and band, the masses run from about 0.23 to 2.1 or more, so one mass stands for them only roughly."]}, "run_times": {"this_property": ["r²SCAN+rVV10 finite-difference Γ-point phonons with their ground state (4 atoms, 108 k-points): 18 s on 4 vCPUs (AMD EPYC).", "r²SCAN DFPT permittivity and Born charges with their ground state (4 atoms, 108 k-points, further k-points of its own for the field's response): 37 s on 4 vCPUs (AMD EPYC).", "r²SCAN+rVV10 single point with band energies, 2 runs (4 atoms, 64 k-points): 10 s (bands at 56 k-points) and 12 s (bands at 98 k-points) on 4 vCPUs (Intel Xeon).", "Together these used 5.1 vCPU-minutes."]}}